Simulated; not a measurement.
{"formula": "Sr4PBr5", "space_group": "C2/m", "property": "spin–orbit splittings at the band edges", "method": {"name": "r²SCAN with spin–orbit coupling", "program": "dft", "known_error": "In our tests on 11 semiconductors with no atom heavier than tellurium, r²SCAN's split-off energies were typically 5% under the measured ones (in Carrier and Wei, arXiv:cond-mat/0403409), while its gaps are usually too narrow, and its spin splittings have had only one test against measurement (Sakano et al., arXiv:1205.3005)."}, "notes": ["The bands, and so the gap, were made self-consistent with spin–orbit coupling, with no atom moved.", "The crystal has an inversion, which with time reversal keeps every level twofold, so no band's spins are split.", "Coordinates of k are in the reciprocal axes of the conventional cell.", "The remaining notes are on the crystal's structure and ground state.", "The gap of a halide in r²SCAN+rVV10 is typically 25 to 35% too narrow, by our tests."], "values": {"r²SCAN_gap_without_the_coupling_eV": 2.33, "r²SCAN_gap_with_the_coupling_eV": 2.32, "valence_top_at": "Γ", "conduction_bottom_at": "zone-boundary point k = (1, 0, 0)", "valence_spin_splitting_meV": 0, "valence_spin_splitting_coefficient_α_eV_Å": 0, "conduction_spin_splitting_meV": 0, "conduction_spin_splitting_coefficient_α_eV_Å": 0}, "structure": {"cell": {"a": 19.158, "b": 4.462, "c": 8.559, "beta": 108.11}, "sites": [["Sr", "4i", 0.1653, 0, 0.1195], ["Sr", "4i", 0.4973, 0, 0.7603], ["P", "2a", 0, 0, 0], ["Br", "2c", 0, 0, 0.5], ["Br", "4i", 0.3316, 0, 0.136], ["Br", "4i", 0.329, 0, 0.6382]], "relaxed_in": "r²SCAN+rVV10", "starting_structure": "a calculated one from the Open Quantum Materials Database"}, "ground_state": {"method": "r²SCAN+rVV10", "program": "dft", "energy_above_hull_meV_per_atom": 19, "magnetic_order": "none"}, "notes_on_the_results": {"notes": ["Without the coupling, neither edge is a threefold level that lies clear of the other bands, so no split-off energy is given."]}, "run_times": {"this_property": ["r²SCAN single point, 2 runs (10 atoms): 8 s (36 k-points) and 21 s (135 k-points) on 4 vCPUs (Intel Xeon).", "r²SCAN single point with band energies (10 atoms, 36 k-points, bands at 65 k-points): 21 s on 16 vCPUs (Intel Xeon).", "r²SCAN single point with band energies (10 atoms, 36 k-points, bands at 10 k-points): 11 s on 4 vCPUs (Intel Xeon).", "r²SCAN+SOC single point with band energies (10 atoms, 36 k-points, with a search for the band edges over many further k-points): 14 s on 16 vCPUs (Intel Xeon).", "Together these used 12 vCPU-minutes."]}}